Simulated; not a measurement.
{"formula": "Ag2MnSnTe4", "space_group": "I-42m", "property": "Mössbauer parameters", "of": {"nucleus": "119Sn"}, "method": {"name": "r²SCAN+rVV10", "program": "dft", "known_error": "In our tests its isomer shifts missed 27 measured ones by 0.12 mm/s on average, and its splittings were typically a quarter off, and too large for tin(II)."}, "notes": ["The parameters are for atoms at rest. Velocities are for the γ ray of 23.87 keV. The splitting has the sign of eQVzz, for the excited level's tabulated quadrupole moment Q of −132 mb (Stone, IAEA, INDC(NDS)-0833, 2021).", "The hyperfine field rests on the calculated magnetic order, leaves out its orbital and dipolar parts, and isn't given as a value. At Sb in Pd₂MnSb it was 15% too large (Phys. Rev. C 13, OSTI 7362589).", "The isomer shift is against CaSnO₃ or SnO₂, from the density at the nucleus by a straight line that is fitted to the measured shifts of 27 sites. How well it ranks similar crystals hasn't been tested.", "Spin–orbit coupling is left out, which can move the gradients at and beside Sn and Te. In our tests it moved some heavy elements' by next to nothing, and Bi's in Bi₂Se₃ by over half.", "The gradients are those of the magnetic state, whose order, uneven filling of the orbitals or slight distortion can give a site a gradient or an asymmetry that the structure's symmetry forbids.", "The remaining notes are on the crystal's structure and ground state.", "The ground state's band edges weren't searched for again with spin–orbit coupling, so its gap with that may be too wide. The ground state's two gaps alone don't show whether spin–orbit coupling has inverted the bands.", "Without a U, the gap in r²SCAN+rVV10 of a compound with moments on an open d shell can be several times too narrow.", "With spin–orbit coupling a gap in r²SCAN+rVV10 is usually too narrow, unless the bands are inverted, so it needn't be nearer the real one than the gap without.", "r²SCAN+rVV10 can choose the wrong magnetic order, or give one to a crystal that really has none."], "structure": {"cell": {"a": 6.328, "c": 12.926}, "sites": [["Ag", "4d", 0, 0.5, 0.25], ["Mn", "2a", 0, 0, 0], ["Sn", "2b", 0, 0, 0.5], ["Te", "8i", 0.2464, 0.2464, 0.1252]], "relaxed_in": "r²SCAN+rVV10", "starting_structure": "a calculated one from the Materials Project"}, "values": {"sites": {"Sn": {"isomer_shift_mm_per_s": 1.97, "quadrupole_splitting_mm_per_s": -0.11, "Vzz_1e21_V_per_m2": 1.35, "asymmetry": 0.12, "Vzz_axis": "along c", "contact_hyperfine_field_T": null}}}, "ground_state": {"method": "r²SCAN+rVV10", "program": "dft", "energy_above_hull_meV_per_atom": 44, "magnetic_order": "antiferromagnetic"}, "notes_on_the_results": {"notes": ["At Sn the calculation gives a contact hyperfine field of zero.", "By Löwdin's projections, Sn's valence shell holds 1.41 s and 2.21 p electrons, of which the p orbital along the axis of Vzz holds 0.72 electrons, and the two across it 0.74 each on average. These counts move charge from anions to cations, so they compare only between sites with like neighbours, and to about 0.03 electron. In our tests an imbalance of under 0.2 electron followed the gradient poorly. In a few test crystals an s electron was worth about +3.6 mm/s of shift, and a p electron −0.4."]}, "run_times": {"this_property": ["r²SCAN+rVV10 single point with electric field gradients (16 atoms, 256 k-points, spin-polarised): 1.7 min on 16 vCPUs (AMD EPYC).", "r²SCAN+rVV10 single point (16 atoms, 256 k-points, spin-polarised): 2.6 min on 16 vCPUs (AMD EPYC).", "Together these used 69 vCPU-minutes."]}}